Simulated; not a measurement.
{"film": "amorphous Zn₂SiO₄", "guest": "Cu", "charge": "+2", "method": "Plane-wave PAW DFT in our DFT code, at Γ, in fixed periodic cells with one added atom of the guest. Many starts were proposed by a learned potential, and r²SCAN found every structure here, with a cutoff of 330 eV, coarse grids and a held total spin. Energies are single points at those structures, with a free spin and the program's search for lower electronic states, in r²SCAN, r²SCAN+rVV10 and PBEsol at 570 eV, and in HSE06 and DD-PBE0 at 510 eV. (The cutoffs are smooth, and the program's warnings quote their upper ends, 10% higher.) Another method may prefer another site, spin or path than r²SCAN's. DD-PBE0 is PBE0 with 1/ε∞ of exact exchange, here 0.32. A full shell with a wide gap was tested for a magnetic state only in r²SCAN. There is no spin–orbit coupling, and no thermal or zero-point term. A cell's highest filled and lowest empty Kohn–Sham levels are given where they lie at the guest, shifted for its images, which can put them outside the gap.", "cells": "The film is modelled by 5 periodic cells, with no surface, which were chosen from 8 for a low energy and a wide gap. They were quenched from the melt, with springs to keep hot anions from pairing: 5 by the learned potential NEP89, under 1 GPa, at a median of about 8 K/ps. The learned potential PET-MAD-S 1.6 then annealed each briefly and kept whichever of 320 or more local disturbances lowered it, and r²SCAN+rVV10 relaxed it to zero stress. This record uses 2 of them.", "check_against_measurements": "This film and charge haven't been checked. In the method's main check, which it missed, singly charged ions' barriers in SiO₂ and As₂Se₃ were about a quarter too low. Six looser comparisons were from 56% too low to 31% too high, and four disputed or doubtful measurements were missed by factors of 2 to 9.", "known_errors": "Cells' barriers scatter by a median 21% of their mean. A missed chain leaves a barrier too high, and a missed site too low. Searched twice as hard from another seed, 11 barriers under 2.8 eV moved by a mean of 7% (37% at worst). Higher ones are usually too high: 11 moved by a mean of 12% (39% at worst), mostly downwards. The RPA, at r²SCAN's structures, differed from 113 full shells' barriers by a mean of 4%, and VASP's r²SCAN from 14 barriers by 1%. In cells four times as large, 9 barriers at charge +1 moved by a mean of 1.4%, and 3 other saddles weren't found again. Real films have rarer and deeper traps, and other defects, than a few small cells do.", "film_alone": {"atoms_in_a_cell": {"O": 64, "Si": 16, "Zn": 32}, "density_g_per_cm3": 4.56, "r²SCAN_permittivity_at_Γ_as_a_median_of_three_cells": {"static": 9.92, "optical": 3.15}, "gap_at_Γ_eV": {"r²SCAN": 2.85, "r²SCAN+rVV10": 2.79, "PBEsol": 2.27, "HSE06": 4.15, "DD-PBE0": 5.62}}, "definitions": "A cell's barrier is the highest top on the lowest chain of hops found that takes the guest from its lowest site to a site at least 10 Å away, and counts from the lowest site. The search, in r²SCAN, pulled the guest from the low sites in many directions, ran elastic bands between some of them, converged the saddles that mattered, and relaxed to both sides of each. The other methods were run only at the first site and r²SCAN's one or two highest tops, so they can miss their own highest. It's that atom's own barrier, with no field and no other defect. The charge is the whole cell's, and the barrier has no correction for its images. The film's strain energy is that of its atoms as they stand, with the guest taken away, over the untouched film. Its lasting change compares the last site with the first, each emptied and relaxed. Two of the film's atoms count as bonded up to 0.33 Å over their covalent radii's sum, unless both are Si, Ge, B or P and they share two or more N, O or C neighbours. A bond is listed as broken or made only if their distance also changes by over 0.5 Å, and a metal's contacts with metals, Si or Ge aren't listed.", "this_charge's_mean_energy_over_the_stablest_at_mid-gap_eV": {"r²SCAN": 0.15, "HSE06": 0.0}, "mean_barrier_eV": {"r²SCAN": 2.44, "r²SCAN+rVV10": 2.43, "PBEsol": 2.27, "HSE06": 2.53, "DD-PBE0": 2.61}, "methods_spread_percent_of_r²SCAN's": 14, "methods_agree_on_the_cells'_order": true, "rates": {"about": "log₁₀ of the rate a second of such a move, from each method's mean barrier, with an assumed prefactor of 10¹³ a second, no field, and the film and the charge unchanged. An error of 0.2 eV is 1.5 powers of ten at 400 °C.", "100 °C": {"r²SCAN": -20.0, "r²SCAN+rVV10": -19.8, "PBEsol": -17.7, "HSE06": -21.2, "DD-PBE0": -22.3, "r²SCAN's_slowest_and_fastest_cells": [-20.2, -19.7]}, "400 °C": {"r²SCAN": -5.3, "r²SCAN+rVV10": -5.2, "PBEsol": -4.0, "HSE06": -5.9, "DD-PBE0": -6.5, "r²SCAN's_slowest_and_fastest_cells": [-5.4, -5.1]}}, "by_cell": {"cell 1": {"search": "4 paths that a learned potential proposed, 287 pulls (4 of them drawing together atoms of the film that had lost a bond) and 11 bands met 182 sites and 33 converged saddles, in 11,827 force calls, of which the last 3,763 gained little or nothing.", "barrier_eV": {"r²SCAN": 2.42, "r²SCAN+rVV10": 2.4, "PBEsol": 2.24, "HSE06": 2.42, "DD-PBE0": 2.51}, "r²SCAN": {"lowest_site": {"film's_bonds_changed": {"broken": {"Zn–O": 7, "Si–O": 1}, "made": {"Zn–O": 5, "Si–O": 1}}, "neighbours_Å": "O 1.82, O 1.86, O 1.90", "guest's_Bader_charge_e": 1.16, "cell's_moment_μB": 1.0, "guest's_Hirshfeld_moment_μB": 0.65, "lowest_empty_level": {"over_the_film's_valence_edge_eV": 0.74, "share_on_the_guest": 0.63}, "film's_strain_energy_eV": 2.44, "atoms_within_3.6_Å_of_the_guest_xyz": "O -1.49 0.89 -0.54; O 1.55 -1.03 -0.01; O 1.03 1.53 0.44; O -1.09 -2.41 -0.28; Zn 2.50 0.66 -0.67; Zn -1.47 0.15 -2.33; Si 1.74 -1.82 1.41; Zn -2.88 0.44 0.70; O 0.35 -2.56 1.86; O 0.14 -0.60 -3.17; Si 1.02 3.10 0.04; O 2.15 -0.79 2.56; Si -2.67 -2.27 -0.65; Zn -2.10 2.86 -0.55"}, "highest_top": {"distance_from_the_lowest_site_Å": 6.8, "film's_bonds_changed_since_then": {"broken": {"Zn–O": 7}, "made": {"Zn–O": 8}}, "neighbours_Å": "O 1.88, O 2.00, O 2.00, O 2.19, O 2.52, Zn 2.55", "guest's_Bader_charge_e": 1.11, "cell's_moment_μB": 1.0, "guest's_Hirshfeld_moment_μB": 0.59, "lowest_empty_level": {"over_the_film's_valence_edge_eV": 0.39, "share_on_the_guest": 0.58}, "film's_strain_energy_eV": 3.51, "atoms_within_3.6_Å_of_the_guest_xyz": "O 0.46 1.06 -1.48; O 1.91 0.42 0.42; O -0.58 -0.33 1.89; O -0.98 -1.57 -1.17; O 0.94 -2.31 0.35; Zn -2.18 -0.06 -1.33; Si 1.85 1.58 -0.78; Zn 1.16 -1.30 1.96; O -2.24 1.65 -0.66; Si -0.45 -2.86 -0.26; Zn 2.74 -1.63 -0.53; Zn -0.72 2.60 -1.81; Si -0.90 0.88 3.01; Zn -2.29 -1.54 1.91; O -0.03 2.19 2.61; O 1.65 3.09 -0.22; O 2.42 -1.14 -2.39"}, "hops": [{"top_eV": 0.95, "neighbours_at_the_top_Å": "O 1.99, O 2.05, O 2.30, O 2.34", "next_site_eV": 0.45, "neighbours_there_Å": "O 1.97, O 1.98, O 1.99, O 2.03", "guest_moves_Å": 2.1, "film's_largest_move_Å": 1.1, "lesser_sites_passed": 1}, {"top_eV": 2.12, "neighbours_at_the_top_Å": "O 1.84, O 1.89, O 1.95, O 2.40", "next_site_eV": 0.52, "neighbours_there_Å": "O 1.90, O 1.94, O 2.00, O 2.13, O 2.15", "guest_moves_Å": 4.0, "film's_largest_move_Å": 3.1, "lesser_sites_passed": 1}, {"top_eV": 1.99, "neighbours_at_the_top_Å": "O 1.93, O 1.95, O 2.06, O 2.15, O 2.36", "next_site_eV": 1.73, "neighbours_there_Å": "O 1.89, O 1.95, O 1.98, O 2.38", "guest_moves_Å": 2.0, "film's_largest_move_Å": 1.8}, {"top_eV": 2.21, "neighbours_at_the_top_Å": "O 1.92, O 2.03, O 2.06, O 2.07, O 2.35", "next_site_eV": 1.69, "neighbours_there_Å": "O 1.91, O 1.95, O 1.95, O 1.99, O 2.48, Zn 2.72", "guest_moves_Å": 1.7, "film's_largest_move_Å": 1.5}, {"top_eV": 2.42, "neighbours_at_the_top_Å": "O 1.88, O 2.00, O 2.00, O 2.19, O 2.52, Zn 2.55", "next_site_eV": 1.81, "neighbours_there_Å": "O 1.92, O 1.94, O 1.98, O 2.01", "guest_moves_Å": 2.1, "film's_largest_move_Å": 0.8}, {"top_eV": 2.33, "neighbours_at_the_top_Å": "O 1.84, O 1.86, O 1.90, Zn 2.55", "next_site_eV": 1.71, "neighbours_there_Å": "O 1.83, O 1.89, O 2.04, O 2.06", "guest_moves_Å": 3.4, "film's_largest_move_Å": 1.7, "lesser_sites_passed": 1}], "film's_bonds_changed_at_the_end": {"broken": {"Zn–O": 8}, "made": {"Zn–O": 6}}, "lasting_change_in_the_film_eV": 0.67}}, "cell 2": {"search": "18 paths that a learned potential proposed, 375 pulls (4 of them drawing together atoms of the film that had lost a bond) and 16 bands met 230 sites and 75 converged saddles, in 18,561 force calls, of which the last 4,141 gained little or nothing. It had gone on from a lower site that was found after it first ended.", "barrier_eV": {"r²SCAN": 2.46, "r²SCAN+rVV10": 2.45, "PBEsol": 2.3, "HSE06": 2.65, "DD-PBE0": 2.72}, "r²SCAN": {"lowest_site": {"film's_bonds_changed": {"broken": {"Zn–O": 17, "Si–O": 1}, "made": {"Zn–O": 14, "Si–O": 2}}, "neighbours_Å": "O 1.84, O 1.89, O 1.97, O 2.16", "guest's_Bader_charge_e": 1.14, "cell's_moment_μB": 1.0, "guest's_Hirshfeld_moment_μB": 0.62, "highest_filled_level": {"over_the_film's_valence_edge_eV": -0.22, "share_on_the_guest": 0.29}, "lowest_empty_level": {"over_the_film's_valence_edge_eV": 1.51, "share_on_the_guest": 0.59}, "film's_strain_energy_eV": 2.85, "atoms_within_3.6_Å_of_the_guest_xyz": "O 1.69 -0.67 -0.28; O -1.80 0.56 -0.11; O 0.24 0.68 1.83; O -0.10 -0.86 -1.98; Zn -1.65 -1.75 -1.31; Si 1.51 -1.52 -1.80; Zn 2.67 1.01 -0.02; Si -1.80 2.20 -0.23; O -0.70 2.56 -1.36; Si -0.66 0.25 3.14; Zn 0.87 2.64 1.68; Zn -3.10 -0.13 1.19; O -1.29 2.89 1.17; O -0.82 -3.26 -0.44; O 1.94 2.80 0.02; Zn -0.96 -3.05 1.58"}, "highest_top": {"distance_from_the_lowest_site_Å": 5.2, "film's_bonds_changed_since_then": {"broken": {"Zn–O": 3}, "made": {"Zn–O": 3}}, "neighbours_Å": "O 1.80, O 1.84, O 2.29, O 2.50, Zn 2.51", "guest's_Bader_charge_e": 1.07, "cell's_moment_μB": 1.0, "guest's_Hirshfeld_moment_μB": 0.52, "lowest_empty_level": {"over_the_film's_valence_edge_eV": 0.16, "share_on_the_guest": 0.51}, "film's_strain_energy_eV": 3.02, "atoms_within_3.6_Å_of_the_guest_xyz": "O -0.57 1.63 -0.52; O 0.26 -0.87 1.60; O -1.94 -0.75 -0.96; O 1.35 -1.84 -1.03; Zn -0.73 0.13 -2.40; Zn -0.67 2.21 1.40; O 1.29 0.36 -2.46; Zn 0.75 -2.62 0.87; Si -1.02 -0.65 2.63; O -1.76 0.77 2.36; Si 2.25 -0.83 -1.95; O 2.37 2.33 0.43; Zn -1.71 -2.80 -0.88; Si -1.18 3.02 -1.25; Si -3.42 0.02 -0.72"}, "hops": [{"top_eV": 1.32, "neighbours_at_the_top_Å": "O 1.82, O 1.99, O 2.22, Zn 2.55", "next_site_eV": 0.76, "neighbours_there_Å": "O 1.84, O 1.90, O 2.04, O 2.07", "guest_moves_Å": 2.8, "film's_largest_move_Å": 1.1, "lesser_sites_passed": 3}, {"top_eV": 2.35, "neighbours_at_the_top_Å": "O 1.81, O 1.85, O 1.96, O 2.28", "next_site_eV": 2.1, "neighbours_there_Å": "O 1.87, O 1.92, O 1.92, O 2.09", "guest_moves_Å": 2.8, "film's_largest_move_Å": 1.4, "lesser_sites_passed": 2}, {"top_eV": 2.46, "neighbours_at_the_top_Å": "O 1.80, O 1.84, O 2.29, O 2.50, Zn 2.51", "next_site_eV": 1.01, "neighbours_there_Å": "O 1.86, O 1.90, O 1.92", "guest_moves_Å": 2.5, "film's_largest_move_Å": 1.5, "lesser_sites_passed": 1}, {"top_eV": 2.36, "top_is": "the highest point of a pull or a band, as no saddle converged", "neighbours_at_the_top_Å": "O 1.82, O 1.85", "next_site_eV": 1.59, "neighbours_there_Å": "O 1.88, O 1.98, O 2.04, O 2.07", "guest_moves_Å": 2.2, "film's_largest_move_Å": 0.7, "lesser_sites_passed": 2}, {"top_eV": 2.44, "neighbours_at_the_top_Å": "O 1.90, O 1.99, O 2.40, O 2.47, O 2.51", "next_site_eV": 0.42, "neighbours_there_Å": "O 1.85, O 1.86, O 1.91", "guest_moves_Å": 4.5, "film's_largest_move_Å": 2.3, "lesser_sites_passed": 4}, {"top_eV": 1.36, "neighbours_at_the_top_Å": "O 1.86, O 1.94, O 2.04, O 2.47, O 2.48, O 2.55", "next_site_eV": 1.33, "neighbours_there_Å": "O 1.85, O 1.94, O 2.10, O 2.10", "guest_moves_Å": 1.7, "film's_largest_move_Å": 0.5}], "film's_bonds_changed_at_the_end": {"broken": {"Zn–O": 3, "Si–O": 1}, "made": {"Zn–O": 3}}, "lasting_change_in_the_film_eV": 0.51}}}, "doubts": ["Some of these results are doubtful; see the notes after them."], "notes_on_the_results": {"doubts": ["In cell 1 the guest leaves the film damaged, so a lower way probably exists, which may be a collective one.", "In cell 2 the guest leaves the film damaged, so a lower way probably exists, which may be a collective one."]}, "run_times": ["further relaxations at one charge, in r²SCAN at the searches' cutoff, in our DFT code, 2 runs (113 atoms): 136 to 155 s each on one H200.", "a stretch of the search for hops, in r²SCAN at the searches' cutoff, in our DFT code, 4 runs (113 atoms): 653 to 1,611 s each on one H200.", "searches for saddles and their ends with a learned potential, and not DFT, 6 runs (113 atoms): 718 to 795 s each on one shared H100.", "saddles from proposed paths, in r²SCAN at the searches' cutoff, in our DFT code, 2 runs (113 atoms): 143 to 204 s each on one H200.", "single points in r²SCAN, with the search for lower states, in our DFT code, 9 runs (112 to 113 atoms): 62 to 706 s each on 8 vCPUs (AMD EPYC, AMD EPYC 9755).", "single points in r²SCAN, then r²SCAN+rVV10, then PBEsol, with the search for lower states, in our DFT code, 6 runs (113 atoms): 216 to 355 s each on 8 vCPUs (AMD EPYC, AMD EPYC 9755).", "single points in HSE06, then DD-PBE0, with the search for lower states, in our DFT code, 3 runs (113 atoms): 23 to 29 s each on one H200.", "relaxations of the film with the guest taken out, in r²SCAN at the searches' cutoff, in our DFT code, 3 runs (112 atoms): 261 to 456 s each on 4 vCPUs (AMD EPYC, AMD EPYC 9755).", "bands that could complete a lower chain, in r²SCAN at the searches' cutoff, in our DFT code (113 atoms): 152 s on one H100.", "a stretch of the search for hops, in r²SCAN at the searches' cutoff, in our DFT code, 2 runs (113 atoms): 687 to 1,278 s each on one H100.", "saddles from proposed paths, in r²SCAN at the searches' cutoff, in our DFT code (113 atoms): 391 s on one H100.", "single points in HSE06, then DD-PBE0, with the search for lower states, in our DFT code, 3 runs (113 atoms): 26 to 30 s each on one H100."]}